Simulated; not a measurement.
{"series": "Ions by the loss of Br from SbClₙBr, in the gas", "what_changes": "the number of Cl ligands, n", "about": "These values are gathered from the members' own records, and the series may have further members that aren't given here. A pair of members is compared in the methods that have both. The methods disagree on it if two put it in opposite orders, each by more than any stated margin, and it's otherwise too close to tell if one is within that margin. Signs are counted likewise. A percentage is null where the mean size is within the margin. Agreement between methods doesn't show that they're right.", "quantities": [{"quantity": "the threshold at 0 K of dissociative attachment, with the electron on what is lost, in eV", "methods_and_checks": ["A threshold is the least energy that an electron has to bring for the parts at rest, with no barrier or resonance calculated, and a negative one means that the step gives out energy. Single points in PySCF, in a triple-zeta basis with diffuse functions (quadruple zeta for CCSD(T)), on ωB97X-D3(BJ) structures, with a shared spin–orbit shift and, unless the value is vertical, zero-point energy. A member may never have been made. Each ion has the lowest form that any start reached. Other isomers weren't searched for, and may lie lower. Thresholds of attachment aren't checked against measurements."], "members": [{"member": "e⁻ + SbBr → Sb + Br⁻", "ωB97M-V": -0.65, "PBE0-D3(BJ)": -0.55, "r²SCAN-D4": -0.57, "B2GP-PLYP-D3(BJ)": -0.62, "CCSD(T)": -0.79}, {"member": "e⁻ + SbClBr → SbCl + Br⁻", "ωB97M-V": -0.62, "PBE0-D3(BJ)": -0.51, "r²SCAN-D4": -0.55, "B2GP-PLYP-D3(BJ)": -0.56, "CCSD(T)": -0.66}, {"member": "e⁻ + SbCl2Br → SbCl2 + Br⁻", "ωB97M-V": -0.54, "PBE0-D3(BJ)": -0.44, "r²SCAN-D4": -0.47, "B2GP-PLYP-D3(BJ)": -0.44, "CCSD(T)": -0.49}], "agreement": {"margin": 0.05, "all methods": {"on_each_member's_sign": {"agree": 3, "disagree": 0}, "on_each_pair's_order": {"agree": 2, "disagree": 0, "too_close_to_tell": 1}}, "PBE0-D3(BJ) against ωB97M-V": {"on_each_member's_sign": {"agree": 3, "disagree": 0}, "on_each_pair's_order": {"agree": 2, "disagree": 0, "too_close_to_tell": 1}, "mean_difference": 0.103, "mean_absolute_difference_as_percent_of_the_mean_size": 17.1, "mean_absolute_difference_in_changes_between_members_as_percent_of_their_mean_size": 9.1}, "r²SCAN-D4 against ωB97M-V": {"on_each_member's_sign": {"agree": 3, "disagree": 0}, "on_each_pair's_order": {"agree": 2, "disagree": 0, "too_close_to_tell": 1}, "mean_difference": 0.0733, "mean_absolute_difference_as_percent_of_the_mean_size": 12.2, "mean_absolute_difference_in_changes_between_members_as_percent_of_their_mean_size": 9.1}, "B2GP-PLYP-D3(BJ) against ωB97M-V": {"on_each_member's_sign": {"agree": 3, "disagree": 0}, "on_each_pair's_order": {"agree": 2, "disagree": 0, "too_close_to_tell": 1}, "mean_difference": 0.0633, "mean_absolute_difference_as_percent_of_the_mean_size": 10.5, "mean_absolute_difference_in_changes_between_members_as_percent_of_their_mean_size": 63.6}, "CCSD(T) against ωB97M-V": {"on_each_member's_sign": {"agree": 3, "disagree": 0}, "on_each_pair's_order": {"agree": 2, "disagree": 0, "too_close_to_tell": 1}, "mean_difference": -0.0433, "mean_absolute_difference_as_percent_of_the_mean_size": 12.7, "mean_absolute_difference_in_changes_between_members_as_percent_of_their_mean_size": 172.7}}}, {"quantity": "the threshold at 0 K of dissociative ionisation, in eV", "methods_and_checks": ["A threshold is the least energy that an electron has to bring for the parts at rest, with no barrier or resonance calculated, and a negative one means that the step gives out energy. Single points in PySCF, in a triple-zeta basis with diffuse functions (quadruple zeta for CCSD(T)), on ωB97X-D3(BJ) structures, with a shared spin–orbit shift and, unless the value is vertical, zero-point energy. A member may never have been made. Each ion has the lowest form that any start reached. Other isomers weren't searched for, and may lie lower. The check that follows covers only the members that are marked as within it. On 16 measured thresholds of dissociative ionisation (of halomethanes, three hydrides and three carbonyls), ωB97M-V is off by a mean of 0.25 eV (2.1%), which passes the limit of 3% that was set beforehand, as do its trends."], "members": [{"member": "e⁻ + SbBr → Sb⁺ + Br + 2 e⁻", "note": "One determinant may give only part of the spin–orbit lowering of the free Sb⁺, so thresholds that produce it may be too high.", "ωB97M-V": 11.16, "PBE0-D3(BJ)": 11.45, "r²SCAN-D4": 11.63, "B2GP-PLYP-D3(BJ)": 11.22, "CCSD(T)": 11.18}, {"member": "e⁻ + SbClBr → SbCl⁺ + Br + 2 e⁻", "ωB97M-V": 10.97, "PBE0-D3(BJ)": 11.17, "r²SCAN-D4": 11.25, "B2GP-PLYP-D3(BJ)": 11.02, "CCSD(T)": 10.98}, {"member": "e⁻ + SbCl2Br → SbCl2⁺ + Br + 2 e⁻", "ωB97M-V": 11.02, "PBE0-D3(BJ)": 11.15, "r²SCAN-D4": 11.19, "B2GP-PLYP-D3(BJ)": 11.07, "CCSD(T)": 11.05}], "agreement": {"margin": 0.05, "all methods": {"on_each_member's_sign": {"agree": 3, "disagree": 0}, "on_each_pair's_order": {"agree": 2, "disagree": 1}}, "PBE0-D3(BJ) against ωB97M-V": {"on_each_member's_sign": {"agree": 3, "disagree": 0}, "on_each_pair's_order": {"agree": 2, "disagree": 0, "too_close_to_tell": 1}, "mean_difference": 0.207, "mean_absolute_difference_as_percent_of_the_mean_size": 1.9, "mean_absolute_difference_in_changes_between_members_as_percent_of_their_mean_size": 84.2}, "r²SCAN-D4 against ωB97M-V": {"on_each_member's_sign": {"agree": 3, "disagree": 0}, "on_each_pair's_order": {"agree": 2, "disagree": 0, "too_close_to_tell": 1}, "mean_difference": 0.307, "mean_absolute_difference_as_percent_of_the_mean_size": 2.8, "mean_absolute_difference_in_changes_between_members_as_percent_of_their_mean_size": 157.9}, "B2GP-PLYP-D3(BJ) against ωB97M-V": {"on_each_member's_sign": {"agree": 3, "disagree": 0}, "on_each_pair's_order": {"agree": 2, "disagree": 0, "too_close_to_tell": 1}, "mean_difference": 0.0533, "mean_absolute_difference_as_percent_of_the_mean_size": 0.5, "mean_absolute_difference_in_changes_between_members_as_percent_of_their_mean_size": 5.3}, "CCSD(T) against ωB97M-V": {"on_each_member's_sign": {"agree": 3, "disagree": 0}, "on_each_pair's_order": {"agree": 2, "disagree": 0, "too_close_to_tell": 1}, "mean_difference": 0.02, "mean_absolute_difference_as_percent_of_the_mean_size": 0.2, "mean_absolute_difference_in_changes_between_members_as_percent_of_their_mean_size": 10.5}}}, {"quantity": "the threshold at 0 K of dissociative attachment, with the electron on what remains, in eV", "methods_and_checks": ["A threshold is the least energy that an electron has to bring for the parts at rest, with no barrier or resonance calculated, and a negative one means that the step gives out energy. Single points in PySCF, in a triple-zeta basis with diffuse functions (quadruple zeta for CCSD(T)), on ωB97X-D3(BJ) structures, with a shared spin–orbit shift and, unless the value is vertical, zero-point energy. A member may never have been made. Each ion has the lowest form that any start reached. Other isomers weren't searched for, and may lie lower. Thresholds of attachment aren't checked against measurements."], "members": [{"member": "e⁻ + SbBr → Sb⁻ + Br", "ωB97M-V": 1.51, "PBE0-D3(BJ)": 1.66, "r²SCAN-D4": 1.68, "B2GP-PLYP-D3(BJ)": 1.64, "CCSD(T)": 1.49}, {"member": "e⁻ + SbClBr → SbCl⁻ + Br", "ωB97M-V": 1.06, "PBE0-D3(BJ)": 1.26, "r²SCAN-D4": 1.32, "B2GP-PLYP-D3(BJ)": 1.21, "CCSD(T)": 1.09}, {"member": "e⁻ + SbCl2Br → SbCl2⁻ + Br", "note": "The methods disagree on the spin of SbCl2⁻: the triplet is lower in PBE0-D3(BJ) and r²SCAN-D4, by up to 0.10 eV. The relaxed SbCl2⁻ is taken as the singlet in every method.", "ωB97M-V": 0.81, "PBE0-D3(BJ)": 1.03, "r²SCAN-D4": 1.12, "B2GP-PLYP-D3(BJ)": 0.97, "CCSD(T)": 0.88}], "agreement": {"margin": 0.05, "all methods": {"on_each_member's_sign": {"agree": 3, "disagree": 0}, "on_each_pair's_order": {"agree": 3, "disagree": 0}}, "PBE0-D3(BJ) against ωB97M-V": {"on_each_member's_sign": {"agree": 3, "disagree": 0}, "on_each_pair's_order": {"agree": 3, "disagree": 0}, "mean_difference": 0.19, "mean_absolute_difference_as_percent_of_the_mean_size": 16.9, "mean_absolute_difference_in_changes_between_members_as_percent_of_their_mean_size": 10.0}, "r²SCAN-D4 against ωB97M-V": {"on_each_member's_sign": {"agree": 3, "disagree": 0}, "on_each_pair's_order": {"agree": 3, "disagree": 0}, "mean_difference": 0.247, "mean_absolute_difference_as_percent_of_the_mean_size": 21.9, "mean_absolute_difference_in_changes_between_members_as_percent_of_their_mean_size": 20.0}, "B2GP-PLYP-D3(BJ) against ωB97M-V": {"on_each_member's_sign": {"agree": 3, "disagree": 0}, "on_each_pair's_order": {"agree": 3, "disagree": 0}, "mean_difference": 0.147, "mean_absolute_difference_as_percent_of_the_mean_size": 13.0, "mean_absolute_difference_in_changes_between_members_as_percent_of_their_mean_size": 4.3}, "CCSD(T) against ωB97M-V": {"on_each_member's_sign": {"agree": 3, "disagree": 0}, "on_each_pair's_order": {"agree": 3, "disagree": 0}, "mean_difference": 0.0267, "mean_absolute_difference_as_percent_of_the_mean_size": 3.6, "mean_absolute_difference_in_changes_between_members_as_percent_of_their_mean_size": 12.9}}}]}